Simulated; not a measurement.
{"formula": "PbAtBr2", "space_group": "C2/m", "property": "spin–orbit splittings at the band edges", "method": {"name": "r²SCAN with spin–orbit coupling", "program": "dft", "known_error": "In our tests on 11 semiconductors with no atom heavier than tellurium, r²SCAN's split-off energies were typically 5% under the measured ones (in Carrier and Wei, arXiv:cond-mat/0403409), while its gaps are usually too narrow, and its spin splittings have had only one test against measurement (Sakano et al., arXiv:1205.3005)."}, "notes": ["The bands, and so the gap, were made self-consistent with spin–orbit coupling, with no atom moved.", "The crystal has an inversion, which with time reversal keeps every level twofold, so no band's spins are split.", "Coordinates of k are in the reciprocal axes of the conventional cell.", "The remaining notes are on the crystal's structure and ground state.", "Nearly all the compounds of At from which the hull is built are copies of like elements' compounds, so a missing competing phase is likelier than usual.", "Spin–orbit coupling, left out unless a result names it, is strong in At. In our r²SCAN tests it raised four astatides' formation energies by 0.2 eV per At atom, lowered KAtF₄'s by as much, and narrowed the astatides' gaps by up to 0.9 eV.", "The ground state's two gaps alone don't show whether spin–orbit coupling has inverted the bands.", "Without spin–orbit coupling, the gap in r²SCAN+rVV10 of a compound of Pb, Bi or Po can be far wider than the real one, as it is in PbTe and Bi₂Te₃.", "With spin–orbit coupling a gap in r²SCAN+rVV10 is usually too narrow, unless the bands are inverted, so it needn't be nearer the real one than the gap without."], "structure": {"cell": {"a": 19.15, "b": 4.477, "c": 8.126, "beta": 110.24}, "sites": [["Pb", "4i", 0.2253, 0, 0.2183], ["At", "4i", 0.0414, 0, 0.1875], ["Br", "4i", 0.1757, 0, 0.5689], ["Br", "4i", 0.3399, 0, 0.0471]], "relaxed_in": "r²SCAN+rVV10", "starting_structure": "a guess, made by putting other elements into another crystal's structure, with its cell estimated from like compounds, by learned potentials and a fit to DFT's volumes"}, "values": {"r²SCAN_gap_without_the_coupling_eV": 1.52, "r²SCAN_gap_with_the_coupling_eV": 1.07, "valence_top_at": "Γ", "conduction_bottom_at": "near k = (0.44, 0.31, −0.38)", "valence_spin_splitting_meV": 0, "valence_spin_splitting_coefficient_α_eV_Å": 0, "conduction_spin_splitting_meV": 0, "conduction_spin_splitting_coefficient_α_eV_Å": 0}, "ground_state": {"method": "r²SCAN+rVV10", "program": "dft", "energy_above_hull_meV_per_atom": 62, "magnetic_order": "none"}, "notes_on_the_results": {"notes": ["Without the coupling, neither edge is a threefold level that lies clear of the other bands, so no split-off energy is given."]}, "run_times": {"this_property": ["r²SCAN single point, 2 runs (8 atoms): 10 s (36 k-points) and 25 s (135 k-points) on 4 vCPUs (Intel Xeon).", "r²SCAN single point with band energies (8 atoms, 36 k-points, bands at 87 k-points): 11 s on 16 vCPUs (Intel Xeon).", "r²SCAN single point with band energies, 2 runs (8 atoms, 36 k-points): 18 s (bands at 26 k-points) and 25 s (bands at 42 k-points) on 4 vCPUs (Intel Xeon).", "r²SCAN+SOC single point with band energies (8 atoms, 36 k-points, with a search for the band edges over many further k-points): 3.8 min on 16 vCPUs (AMD EPYC).", "Together these used 69 vCPU-minutes."]}}